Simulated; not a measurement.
{"series": "Y through openings in monolayer 1T-TiS₂", "what_changes": "the opening", "about": "These values are gathered from the members' own records, and the series may have further members that aren't given here. A pair of members is compared in the methods that have both. The methods disagree on it if two put it in opposite orders, each by more than any stated margin, and it's otherwise too close to tell if one is within that margin. Signs are counted likewise. A percentage is null where the mean size is within the margin. Agreement between methods doesn't show that they're right.", "quantities": [{"quantity": "the barrier for one neutral atom to pass through, from where it lands on the upper face (0 where it falls into the opening; a low one can hide a deep trap, as it leaves out the energy to get away), in eV", "methods_and_checks": ["Plane-wave PAW DFT in our DFT code, on a neutral, free-standing sheet. r²SCAN+rVV10 (in TaS₂ and NbS₂, rev-vdW-DF2) relaxed the minima and paths, which the learned potential PET-MAD-S 1.6 proposed, and the other functionals are single points at its structures. The barriers are unchecked, as we found no measured one for a metal's passage through a known opening. Against related measurements, mostly on supported sheets or bulk crystals, r²SCAN+rVV10 missed two of our marks. Taking a top under the free atom's energy plus 0.3 eV as passable, it gave 4 of 5 reported outcomes (3 of them inferred with DFT's help), but not the only one that was blocked, Au at bilayer silica. For K on graphene it gave a binding 46% (0.46 eV) stronger, and a height just over 7% lower, than those on graphite, against marks of 25% and 7%. It met our marks on 6 bond lengths in graphene's holes (1.2% off on average; 4 are EXAFS fits of N-doped carbon powders) and on adatoms' sites and magnetism (5 of 6 right, but not Co's site). The search can miss a lower path or minimum. A second one, with other random starts and twice the effort, moved 5 of 58 random cases' barriers by over 0.1 eV: one down by 0.4 eV (53%), and four up by 8 to 14%. Another learned potential led DFT to a barrier over 0.1 eV lower in 2 of 27 (by 4 to 5%), and to such a deeper minimum in 1 of 28 (by 7% of its binding). Cells about twice as large moved 10 barriers by 0.05 eV on average (1.5% of their mean, but 45% of the smallest), and their binding energies by up to 7%, though the cases that depend most on the k-mesh weren't among them. In 4 cases VASP, on the same structures, differed by up to 0.02 eV in the barrier (at most 8%) and up to 0.13 eV in the binding energy (29% of that one)."], "members": [{"member": "no defect", "r²SCAN+rVV10": 3.38, "HSE06+rVV10": 3.01, "rev-vdW-DF2": 3.17, "RPBE": 2.96}, {"member": "one S vacancy in the upper face", "r²SCAN+rVV10": 1.68, "HSE06+rVV10": 1.48, "rev-vdW-DF2": 1.66, "RPBE": 1.73}]}, {"quantity": "the atom's binding energy in the deepest minimum that was found at the opening with the sheet's atoms in their places, from the free atom (positive where it binds), in eV", "methods_and_checks": ["Plane-wave PAW DFT in our DFT code, on a neutral, free-standing sheet. r²SCAN+rVV10 (in TaS₂ and NbS₂, rev-vdW-DF2) relaxed the minima and paths, which the learned potential PET-MAD-S 1.6 proposed, and the other functionals are single points at its structures. The barriers are unchecked, as we found no measured one for a metal's passage through a known opening. Against related measurements, mostly on supported sheets or bulk crystals, r²SCAN+rVV10 missed two of our marks. Taking a top under the free atom's energy plus 0.3 eV as passable, it gave 4 of 5 reported outcomes (3 of them inferred with DFT's help), but not the only one that was blocked, Au at bilayer silica. For K on graphene it gave a binding 46% (0.46 eV) stronger, and a height just over 7% lower, than those on graphite, against marks of 25% and 7%. It met our marks on 6 bond lengths in graphene's holes (1.2% off on average; 4 are EXAFS fits of N-doped carbon powders) and on adatoms' sites and magnetism (5 of 6 right, but not Co's site). The search can miss a lower path or minimum. A second one, with other random starts and twice the effort, moved 5 of 58 random cases' barriers by over 0.1 eV: one down by 0.4 eV (53%), and four up by 8 to 14%. Another learned potential led DFT to a barrier over 0.1 eV lower in 2 of 27 (by 4 to 5%), and to such a deeper minimum in 1 of 28 (by 7% of its binding). Cells about twice as large moved 10 barriers by 0.05 eV on average (1.5% of their mean, but 45% of the smallest), and their binding energies by up to 7%, though the cases that depend most on the k-mesh weren't among them. In 4 cases VASP, on the same structures, differed by up to 0.02 eV in the barrier (at most 8%) and up to 0.13 eV in the binding energy (29% of that one)."], "members": [{"member": "no defect", "r²SCAN+rVV10": 6.55, "HSE06+rVV10": 6.18, "rev-vdW-DF2": 6.41, "RPBE": 5.81}, {"member": "one S vacancy in the upper face", "r²SCAN+rVV10": 6.09, "HSE06+rVV10": 6.09, "rev-vdW-DF2": 5.91, "RPBE": 5.33}]}]}